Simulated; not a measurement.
{"series": "W(CH3)3*, on the clean faces of conductors", "what_changes": "the face", "about": "These values are gathered from the members' own records, and the series may have further members that aren't given here. A pair of members is compared in the methods that have both. The methods disagree on it if two put it in opposite orders, each by more than any stated margin, and it's otherwise too close to tell if one is within that margin. Signs are counted likewise. A percentage is null where the mean size is within the margin. Agreement between methods doesn't show that they're right.", "quantities": [{"quantity": "the energy of W(solid) + 3 CH4(g) → W(CH3)3* + 1.5 H2(g), in eV", "methods_and_checks": ["Plane-wave PAW DFT. rev-vdW-DF2 made the structures and vibrations, from starts that learned potentials proposed, and r²SCAN+rVV10, optB88-vdW and RPBE are single points on those structures. optB88-vdW is close kin to rev-vdW-DF2, so their agreement shows little, and RPBE has no dispersion, so it binds large fragments too weakly. A star marks what is adsorbed. Each fragment is alone in its cell on a clean face, where a film that grows is crowded and rough. Energies are electronic, with no zero-point energy unless they say so. Against 9 binding energies of H, O and small molecules on Ru, Rh and Ir, derived from measurements, the mean absolute error was 0.33 eV (29% of the mean size) in rev-vdW-DF2, 0.49 (43%) in r²SCAN+rVV10, 0.33 (29%) in optB88-vdW and 0.29 (25%) in RPBE. In rev-vdW-DF2, all of them were too strong. RPBE's error is mostly that of NH₃ and two alkanes, which it binds too weakly or not at all. In rev-vdW-DF2, 7 differences between them of over 0.2 eV (0.61 on average) were 25% off, and 100% had the right sign. So rev-vdW-DF2 missed our pass mark (0.2 eV and 25%, with differences under 50% off and 85% right in sign). Trends between faces are barely tested. No measured case had a halogen, a precursor or a large ligand, or was on Mo or a compound. In all 26 whole reactions that were checked against tabulated enthalpies (of metal halides, carbonyls and RuO₄), all four methods put the way from the gaseous precursor to the film too far uphill, by a mean 1.6 to 1.9 eV a molecule (47% to 57% of the mean size). Their spread doesn't show this error, and how it's shared among the steps is unknown."], "members": [{"member": "W(110)", "rev-vdW-DF2": 1.56, "r²SCAN+rVV10": 1.41, "optB88-vdW": 1.53, "RPBE": 2.66}, {"member": "tetragonal WSi₂(112)", "note": "In DFT 1 of its 6 starts didn't stay whole, and the lowest of those became W(CH3)* + 2 CH3*, so this minimum may be a high and short-lived one, whose energy is no guide to how strongly the face binds it.", "rev-vdW-DF2": 2.63, "r²SCAN+rVV10": 2.75, "optB88-vdW": 2.5, "RPBE": 3.63}], "agreement": {"margin": 0.05, "all methods but RPBE": {"on_each_member's_sign": {"agree": 2, "disagree": 0}, "on_each_pair's_order": {"agree": 1, "disagree": 0}}, "all methods": {"on_each_member's_sign": {"agree": 2, "disagree": 0}, "on_each_pair's_order": {"agree": 1, "disagree": 0}}, "r²SCAN+rVV10 against rev-vdW-DF2": {"on_each_member's_sign": {"agree": 2, "disagree": 0}, "on_each_pair's_order": {"agree": 1, "disagree": 0}, "mean_difference": -0.015, "mean_absolute_difference_as_percent_of_the_mean_size": 6.4, "mean_absolute_difference_in_changes_between_members_as_percent_of_their_mean_size": 25.2}, "optB88-vdW against rev-vdW-DF2": {"on_each_member's_sign": {"agree": 2, "disagree": 0}, "on_each_pair's_order": {"agree": 1, "disagree": 0}, "mean_difference": -0.08, "mean_absolute_difference_as_percent_of_the_mean_size": 3.8, "mean_absolute_difference_in_changes_between_members_as_percent_of_their_mean_size": 9.3}, "RPBE against rev-vdW-DF2": {"on_each_member's_sign": {"agree": 2, "disagree": 0}, "on_each_pair's_order": {"agree": 1, "disagree": 0}, "mean_difference": 1.05, "mean_absolute_difference_as_percent_of_the_mean_size": 50.1, "mean_absolute_difference_in_changes_between_members_as_percent_of_their_mean_size": 9.3}}}]}